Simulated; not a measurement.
{"material": "amorphous SiO₂/largely crystalline HfO₂ with an oxide layer of 75% Sr and 25% Y", "family": "dipole layers between amorphous silica and largely crystalline hafnia", "design": {"dopant": "Y", "codopant": "Sr", "share": 75}, "added_cations_1e14_per_cm2": {"Sr": 5.44, "Y": 1.81}, "method": "Learned potentials made this structure. NEP89 quenched the two films, and PET-MAD relaxed them, and then, with every mass set to 25 u, melted the middle of the stack at 5000 K, held it at 3200 K for 4.5 ps, cooled it to 1400 K in 9 ps and then to 100 K, and relaxed it. r²SCAN at 500 eV (PAW, Γ point, dipole correction) then relaxed it for up to 12 steps, towards 0.12 eV/Å. Atoms tagged 0 stayed where the potentials put them, and those tagged 2 moved as one body. The undoped stacks' and crystalline oxides' values were calculated beforehand in the DFT code, with the same PAW files. A threshold shift is the vacuum step of a blank, which is the same stack with a layer of HfO₂, less this stack's.", "check_against_measurements": "This method missed its check: for six elements, differences between mean shifts were 0.32 V off, where 0.25 was allowed and predicting no change gives 0.44. That supports a large change's direction, and not its size. The other quantities are unchecked. Measured with Sr alone, in other stacks: the most negative of five caps of unknown dose (Kirsch et al., Applied Physics Letters, 2008), whose shifts were 0.25 to 0.6 V in size (Sivasubramani et al., VLSI Symposium 2007). Measured with Y alone, in other stacks: −0.14 V for 0.1 nm of its oxide, and −0.22 V for 0.7 nm (Zheng et al., IEEE Transactions on Electron Devices, 2022).", "limits": "There is no silicon channel, gate metal or fixed charge, and the layer was put at the interface by hand. The potentials have no explicit long-range electrostatics. PET-MAD's energies favour large dipoles more than r²SCAN's do, so it probably exaggerates differences between layers. The slab's free faces can set its gap. The melt's height is fixed by an assumed volume for each oxide, which the added thickness mostly repeats.", "note": "This is one small glass. Its step scatters from glass to glass by 0.6 to 1.2 V, depending on the layer, so only the mean of many is a prediction. A state's shares are as the DFT code divides it among the atoms, and another division would give other shares.", "zero_of_the_shifts": "The blank only adds HfO₂ to HfO₂, which should shift nothing, yet its vacuum step lies 0.26 ± 0.05 V from that of the stack with no layer, for an unknown cause. So the zero of these shifts is unsure by about that much, and those from the blank were mostly more negative than the measured ones.", "threshold_shift_of_all_cells_V": {"mean": -1.021, "standard_error": 0.069, "cells": 126, "mean_from_the_stack_with_no_layer": -0.76}, "r2SCAN": {"vacuum_step_hafnia_less_silica_eV": 1.903, "slab_gap_eV": 3.343, "highest_filled_state_shares": {"Si": 0.0, "O": 0.94, "Hf": 0.05, "Y": 0.0, "Sr": 0.0}, "lowest_empty_state_shares": {"Si": 0.28, "O": 0.68, "Hf": 0.0, "Y": 0.0, "Sr": 0.03}, "threshold_shift_V": -2.299, "largest_force_left_eV_per_angstrom": 0.106, "dopants": {"Sr": {"effective_coordination_number": 6.0, "oxygen_bond_angstrom": 2.546, "share_of_its_oxygens_on_Si": 0.6, "share_of_its_oxygens_on_Hf": 0.6}, "Y": {"effective_coordination_number": 5.53, "oxygen_bond_angstrom": 2.258, "share_of_its_oxygens_on_Si": 0.45, "share_of_its_oxygens_on_Hf": 0.55}}, "Si_O_Si_bridges": 41, "oxygens_on_one_Si": 14, "O_O_bonds": 0}, "structure_from_the_learned_potentials": {"cell_angstrom": [10.5, 10.5, 30.0], "elements": "Si O O Si Si Si Si O O Si Si O Si O O O O O O Si O O Si O O O O Si O Si O Si O O O O O O Si O O O Si O Si O Si Si O Si O Si Si O O Si O O O O O O O Si O Si O O O O O O O O O O Hf O O O O O O Hf Hf O Hf Hf Hf Hf O Hf O O Hf Hf Hf O O O O O O Hf Hf O O O O O O O Hf O O Hf O O O O O Hf O Hf O O O O O O O Hf O Hf O Hf Hf O O O Hf O Hf Hf Y O O O O Y Sr O Sr O Sr Sr Sr Sr O O O", "tags": "11100111110010101000110110011010100010101011100001110010100110110111010111121121121111111211121121112122112111212211122121112212122112112111221111111111111111111", "positions_angstrom": [[0.369, 3.288, 12.36], [7.056, 2.345, 13.045], [1.941, 7.28, 14.793], [3.596, 3.694, 6.581], [5.059, 10.08, 8.401], [7.817, 3.476, 12.196], [1.846, 6.94, 11.92], [0.197, 0.971, 15.826], [0.351, 7.302, 12.272], [3.033, 8.189, 14.097], [6.963, 6.134, 8.168], [6.933, 4.547, 8.459], [0.41, 0.483, 11.053], [4.485, 0.013, 5.19], [5.039, 6.284, 11.469], [4.47, 0.942, 7.704], [4.846, 4.414, 13.322], [0.477, 1.61, 7.848], [4.698, 9.013, 7.253], [1.615, 8.083, 7.04], [3.774, 4.149, 10.781], [10.206, 5.871, 9.297], [4.222, 6.594, 6.534], [0.421, 4.575, 11.405], [8.127, 3.268, 10.627], [10.227, 4.294, 7.19], [6.672, 10.283, 8.567], [3.324, 0.447, 10.754], [2.668, 5.642, 12.656], [5.058, 1.201, 6.187], [9.297, 3.222, 12.888], [3.952, 9.093, 5.789], [10.036, 0.038, 9.705], [4.401, 7.62, 5.253], [2.312, 8.982, 5.83], [0.42, 6.954, 6.967], [0.624, 2.048, 11.335], [8.428, 6.353, 7.466], [4.176, 3.124, 9.61], [5.656, 6.439, 7.276], [1.848, 10.3, 10.728], [4.059, 3.789, 8.128], [3.717, 0.52, 14.028], [3.282, 1.816, 9.921], [7.173, 3.213, 9.334], [4.502, 2.638, 5.737], [7.608, 0.792, 7.668], [0.862, 3.185, 7.665], [8.03, 2.126, 8.54], [6.666, 6.31, 11.348], [2.748, 9.767, 14.389], [0.974, 5.104, 10.01], [9.959, 5.845, 7.706], [2.048, 3.235, 6.565], [4.59, 7.833, 14.394], [10.395, 0.1, 8.102], [7.021, 6.707, 9.742], [1.39, 3.783, 9.092], [3.802, 5.15, 5.932], [4.378, 9.944, 9.907], [3.765, 0.62, 12.314], [8.996, 0.065, 7.239], [0.821, 8.682, 19.985], [4.104, 5.049, 12.084], [0.916, 9.347, 7.84], [9.949, 0.477, 17.218], [5.726, 2.679, 9.807], [10.094, 10.383, 12.289], [6.688, 1.162, 6.352], [1.977, 6.356, 10.348], [2.917, 7.122, 7.448], [7.212, 4.973, 12.127], [2.302, 5.778, 17.815], [4.307, 2.882, 20.428], [5.928, 10.363, 18.458], [6.83, 0.276, 24.81], [7.677, 5.872, 17.27], [9.564, 9.398, 17.332], [8.76, 6.053, 23.17], [7.51, 7.51, 18.745], [7.168, 4.55, 15.706], [10.024, 4.012, 22.428], [7.406, 7.196, 15.755], [6.943, 10.128, 20.121], [4.045, 4.813, 17.802], [7.16, 4.845, 19.377], [2.245, 10.123, 19.288], [6.06, 6.447, 19.886], [0.222, 2.406, 21.244], [5.358, 5.853, 23.679], [0.366, 6.173, 19.675], [5.653, 2.396, 21.92], [5.626, 6.094, 17.708], [3.671, 9.444, 23.638], [4.766, 1.604, 18.8], [10.412, 5.945, 21.838], [7.697, 7.631, 22.463], [3.769, 0.282, 20.539], [6.557, 1.787, 20.078], [3.147, 1.756, 14.904], [6.743, 4.854, 24.653], [3.329, 0.479, 17.762], [0.463, 7.554, 22.933], [5.59, 9.895, 23.619], [2.365, 6.983, 19.652], [6.434, 8.341, 20.911], [7.504, 2.719, 22.72], [6.336, 6.04, 21.879], [2.914, 8.396, 18.502], [3.316, 7.838, 21.184], [2.082, 2.516, 22.554], [1.447, 3.675, 20.195], [2.835, 0.588, 22.382], [6.156, 7.923, 23.79], [0.81, 0.714, 18.158], [0.346, 5.114, 17.715], [9.022, 4.219, 17.689], [6.476, 0.308, 22.002], [4.716, 4.14, 22.656], [8.89, 9.854, 20.048], [3.604, 6.584, 24.181], [2.917, 4.012, 21.501], [4.087, 4.907, 15.804], [9.5, 8.061, 19.033], [8.639, 9.31, 23.081], [9.983, 0.844, 22.525], [9.168, 7.492, 21.032], [8.995, 2.44, 24.759], [1.167, 3.468, 16.714], [1.931, 5.679, 22.147], [4.551, 1.33, 23.206], [8.272, 0.554, 13.021], [9.609, 6.768, 17.488], [8.272, 0.969, 23.64], [3.459, 2.906, 17.764], [10.308, 9.457, 21.788], [8.397, 4.096, 23.854], [9.207, 2.492, 20.059], [1.242, 0.666, 20.785], [6.011, 2.723, 17.676], [2.554, 7.712, 22.937], [1.549, 9.643, 22.686], [7.822, 2.918, 18.763], [2.045, 1.7, 16.68], [5.801, 5.992, 14.783], [7.267, 7.461, 12.239], [2.899, 8.117, 12.398], [7.431, 10.151, 11.625], [0.096, 5.461, 15.688], [2.039, 5.029, 14.896], [9.888, 7.863, 15.178], [8.12, 9.966, 14.538], [6.494, 9.396, 16.267], [8.669, 1.461, 17.443], [5.526, 2.746, 15.189], [9.108, 8.353, 10.975], [5.491, 9.073, 12.346], [9.466, 3.202, 15.471], [4.052, 5.654, 19.814], [5.256, 0.273, 14.396], [1.183, 3.379, 13.693]]}, "structure_after_r2SCAN": {"cell_angstrom": [10.5, 10.5, 30.0], "elements": "Si O O Si Si Si Si O O Si Si O Si O O O O O O Si O O Si O O O O Si O Si O Si O O O O O O Si O O O Si O Si O Si Si O Si O Si Si O O Si O O O O O O O Si O Si O O O O O O O O O O Hf O O O O O O Hf Hf O Hf Hf Hf Hf O Hf O O Hf Hf Hf O O O O O O Hf Hf O O O O O O O Hf O O Hf O O O O O Hf O Hf O O O O O O O Hf O Hf O Hf Hf O O O Hf O Hf Hf Y O O O O Y Sr O Sr O Sr Sr Sr Sr O O O", "tags": "11100111110010101000110110011010100010101011100001110010100110110111010111121121121111111211121121112122112111212211122121112212122112112111221111111111111111111", "positions_angstrom": [[0.408, 3.293, 12.308], [7.065, 2.445, 13.036], [1.946, 7.37, 14.663], [3.596, 3.694, 6.581], [5.059, 10.08, 8.401], [7.831, 3.556, 12.168], [1.914, 6.978, 11.838], [-0.054, 1.123, 15.553], [0.405, 7.327, 12.138], [3.034, 8.293, 13.979], [6.963, 6.134, 8.168], [6.933, 4.547, 8.459], [0.474, 0.473, 11.049], [4.485, 0.013, 5.19], [5.07, 6.234, 11.308], [4.47, 0.942, 7.704], [4.951, 4.501, 13.254], [0.477, 1.61, 7.848], [4.698, 9.013, 7.253], [1.615, 8.083, 7.04], [3.744, 4.094, 10.797], [10.229, 5.89, 9.284], [4.222, 6.594, 6.534], [0.415, 4.587, 11.366], [8.108, 3.31, 10.602], [10.227, 4.294, 7.19], [6.672, 10.283, 8.567], [3.344, 0.437, 10.724], [2.722, 5.693, 12.6], [5.058, 1.201, 6.187], [9.323, 3.151, 12.785], [3.952, 9.093, 5.789], [10.069, 0.055, 9.704], [4.401, 7.62, 5.253], [2.312, 8.982, 5.83], [0.42, 6.954, 6.967], [0.705, 2.041, 11.306], [8.428, 6.353, 7.466], [4.162, 3.105, 9.608], [5.656, 6.439, 7.276], [1.882, 10.271, 10.678], [4.059, 3.789, 8.128], [3.65, 0.62, 13.974], [3.271, 1.788, 9.854], [7.158, 3.211, 9.326], [4.502, 2.638, 5.737], [7.608, 0.792, 7.668], [0.862, 3.185, 7.665], [8.03, 2.126, 8.54], [6.683, 6.38, 11.305], [2.676, 9.861, 14.253], [0.998, 5.123, 9.992], [9.959, 5.845, 7.706], [2.048, 3.235, 6.565], [4.59, 7.987, 14.32], [10.395, 0.1, 8.102], [7.059, 6.754, 9.694], [1.39, 3.783, 9.092], [3.802, 5.15, 5.932], [4.401, 9.935, 9.894], [3.796, 0.692, 12.257], [8.996, 0.065, 7.239], [0.66, 8.885, 19.762], [4.143, 5.071, 12.032], [0.916, 9.347, 7.84], [9.739, 0.656, 16.969], [5.715, 2.662, 9.782], [10.198, 10.37, 12.301], [6.688, 1.162, 6.352], [2.041, 6.342, 10.279], [2.917, 7.122, 7.448], [7.36, 5.099, 12.087], [2.279, 5.801, 17.636], [4.152, 3.073, 20.234], [5.817, 10.614, 18.219], [6.716, 0.474, 24.583], [7.667, 6.039, 17.114], [9.311, 9.59, 17.093], [8.646, 6.251, 22.942], [7.389, 7.737, 18.478], [7.146, 4.641, 15.602], [9.91, 4.21, 22.201], [7.426, 7.291, 15.546], [6.818, 10.352, 19.904], [4.119, 4.805, 17.676], [7.047, 5.084, 19.142], [2.084, 10.268, 19.061], [5.959, 6.69, 19.675], [0.092, 2.599, 21.034], [5.244, 6.051, 23.452], [0.316, 6.347, 19.498], [5.536, 2.607, 21.713], [5.556, 6.276, 17.334], [3.557, 9.642, 23.41], [4.544, 1.745, 18.644], [10.302, 6.144, 21.626], [7.583, 7.829, 22.236], [3.652, 0.455, 20.277], [6.403, 1.993, 19.854], [3.049, 1.877, 14.77], [6.629, 5.052, 24.426], [3.165, 0.593, 17.546], [0.349, 7.752, 22.706], [5.476, 10.093, 23.392], [2.299, 7.1, 19.396], [6.318, 8.558, 20.675], [7.39, 2.917, 22.493], [6.226, 6.246, 21.629], [2.715, 8.536, 18.232], [3.191, 8.022, 20.936], [1.968, 2.714, 22.327], [1.308, 3.877, 19.981], [2.721, 0.786, 22.155], [6.042, 8.121, 23.562], [0.613, 0.83, 17.898], [0.303, 5.251, 17.622], [8.959, 4.398, 17.583], [6.362, 0.506, 21.775], [4.602, 4.338, 22.429], [8.752, 10.076, 19.835], [3.49, 6.782, 23.954], [2.785, 4.198, 21.312], [4.011, 4.86, 15.688], [9.378, 8.291, 18.821], [8.525, 9.508, 22.854], [9.869, 1.042, 22.298], [9.032, 7.665, 20.788], [8.881, 2.638, 24.532], [0.986, 3.582, 16.574], [1.817, 5.877, 21.92], [4.437, 1.528, 22.979], [8.414, 0.716, 12.98], [9.581, 6.94, 17.346], [8.159, 1.166, 23.413], [3.19, 2.995, 17.653], [10.191, 9.647, 21.581], [8.283, 4.293, 23.627], [9.038, 2.707, 19.877], [1.142, 0.879, 20.544], [5.688, 3.157, 17.619], [2.44, 7.909, 22.71], [1.435, 9.841, 22.458], [7.677, 3.126, 18.582], [1.886, 1.841, 16.5], [5.679, 6.102, 14.854], [7.231, 7.595, 12.136], [2.95, 8.174, 12.284], [7.59, 10.416, 11.507], [0.012, 5.61, 15.554], [1.972, 5.135, 14.862], [9.858, 7.962, 15.03], [7.928, 9.992, 14.289], [6.453, 9.434, 16.197], [8.474, 1.672, 17.228], [5.506, 2.834, 15.069], [9.116, 8.428, 10.975], [5.72, 9.358, 12.498], [9.356, 3.435, 15.34], [4.038, 5.855, 19.567], [5.169, 0.398, 14.417], [1.187, 3.459, 13.644]]}, "run_times": ["melt and quench of 2 cells with the learned potential PET-MAD, 64 runs (161 atoms): 2,506 to 7,075 s each on 4 vCPUs (AMD EPYC, Intel Xeon).", "r²SCAN relaxation, 128 runs (161 atoms): 135 to 1,122 s each on 16 vCPUs (AMD EPYC, Intel Xeon).", "HSE06 single point, 4 runs (161 atoms): 545 to 1,214 s each on 16 vCPUs (AMD EPYC, Intel Xeon)."]}